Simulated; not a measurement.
{"formula": "AgGaCr2O8·2H2O", "space_group": "P-1", "property": "relaxed structure and formation energy", "method": {"name": "r²SCAN", "program": "dft", "known_error": "On oxides and halides in our tests, it missed measured formation enthalpies by 0.07 eV per atom and volumes by 1% on average. Its competing phases and elements may have used any of our builds. Put on one zero, their energies agreed within 0.13 meV per atom in nine of ten, but about one magnetic run in fifty ended in another state."}, "notes": ["The hull is built from a list of measured and predicted phases of these elements, in the same method. Most of those were relaxed by a learned potential and then loosely by DFT, which in a few left the potential's cell as it was.", "In our tests the cohesive energies of 22 transition metals missed by 0.4 eV per atom on average, and a compound carries its elements' errors in proportion.", "The formation energy leaves out zero-point energy, which matters with so much hydrogen.", "A label such as O1 counts that element's sites, in the structure's order.", "Our list of phases has no other structure of this formula, so none was compared.", "The gap in r²SCAN is typically 20 to 30% too narrow, by our tests."], "values": {"formation_energy_eV_per_atom": -1.454, "energy_above_hull_meV_per_atom": 0, "cohesive_energy_eV_per_atom": 4.26, "band_gap_eV": 1.56, "gap_is_direct": false, "least_direct_gap_eV": 1.57, "density_g_per_cm3": 3.93, "volume_Å3_per_atom": 10.47, "magnetic_order": "none", "dimensions_of_bonding": 3, "is_polar": false, "nearest_neighbours_Å": {"O–H": 0.98, "Cr–O": 1.6, "Ga–O": 1.96, "Ag–O": 2.34}, "neighbours": {"Ag": "8 O (4 at 2.34 to 2.42 and 4 at 2.89 to 2.94 Å) [2 more O at 3.29 Å]", "Ga": "6 O (4 at 1.96 and 2 at 1.97 Å) [GaO₆ octahedron]", "Cr": "4 O at 1.60 to 1.70 Å [CrO₄ tetrahedron]", "O1": "2 H at 0.98 Å (114° apart) and 1 Ga at 1.96 Å", "O2": "1 Cr at 1.70 Å, 1 Ga at 1.97 Å (Cr–O–Ga 129°) and 1 Ag at 2.34 Å", "O3": "1 Cr at 1.62 Å and 1 Ag at 2.42 Å (Cr–O–Ag 134°)", "O4": "1 Cr at 1.67 Å, 1 Ga at 1.96 Å (Cr–O–Ga 144°) and 1 Ag at 2.94 Å", "O5": "1 Cr at 1.60 Å and 1 Ag at 2.89 Å (Cr–O–Ag 100°)", "H1 and H2": "1 O at 0.98 Å, facing 1 O at 1.69 to 1.75 Å (O–H···O 161 to 162°)"}, "shortest_distances_of_other_pairs_Å": {"Ga–Cr": 3.31, "Ag–Cr": 3.45, "Ag–Ga": 3.61, "Cr–Cr": 3.97}, "lowest_mixture_of_other_formulas": [{"formula": "Ga(OH)3", "space_group": "R-3", "share_of_atoms": 0.389, "formation_energy_eV_per_atom": -1.44, "structure_is_from": "the Materials Project"}, {"formula": "AgCr3O8", "space_group": "C2/m", "share_of_atoms": 0.333, "formation_energy_eV_per_atom": -1.752, "structure_is_from": "the Materials Project"}, {"formula": "Ag2Cr2O7", "space_group": "P-1", "share_of_atoms": 0.153, "formation_energy_eV_per_atom": -1.38, "structure_is_from": "the Materials Project"}, {"formula": "H2O", "space_group": "Cmc2_1", "share_of_atoms": 0.083, "formation_energy_eV_per_atom": -1.045, "structure_is_from": "the Materials Project"}, {"formula": "O2", "space_group": "C2/m", "share_of_atoms": 0.042, "formation_energy_eV_per_atom": -0.028, "structure_is_from": "the Materials Project"}], "energy_above_that_mixture_meV_per_atom": -10}, "structure": {"cell": {"a": 5.423, "b": 5.892, "c": 7.229, "alpha": 111.58, "beta": 90.4, "gamma": 116.31}, "sites": [["Ag", "1a", 0, 0, 0], ["Ga", "1b", 0, 0, 0.5], ["Cr", "2i", 0.4036, 0.7718, 0.1964], ["O", "2i", 0.1694, 0.3977, 0.5665], ["O", "2i", 0.2401, 0.0713, 0.7417], ["O", "2i", 0.2721, 0.486, 0.2281], ["O", "2i", 0.2837, 0.9813, 0.3377], ["O", "2i", 0.3138, 0.7028, 0.9624], ["H", "2i", 0.2358, 0.4702, 0.464], ["H", "2i", 0.2551, 0.5367, 0.7072]], "relaxed_in": "r²SCAN", "before_relaxation": {"source": "a calculated one from the Open Quantum Materials Database", "space_group": "P-1", "cell": {"a": 5.429, "b": 5.812, "c": 7.148, "alpha": 110.92, "beta": 90.52, "gamma": 117.09}, "sites": [["Ag", "1a", 0, 0, 0], ["Ga", "1b", 0, 0, 0.5], ["Cr", "2i", 0.4013, 0.7703, 0.1912], ["O", "2i", 0.179, 0.4025, 0.5638], ["O", "2i", 0.2381, 0.0677, 0.7453], ["O", "2i", 0.2649, 0.4754, 0.2261], ["O", "2i", 0.2856, 0.986, 0.3344], ["O", "2i", 0.3106, 0.6986, 0.9512], ["H", "2i", 0.2423, 0.4715, 0.4543], ["H", "2i", 0.2639, 0.5457, 0.7084]]}}, "notes_on_the_results": {"notes": ["DFT reaches this structure both by itself and after a learned potential has taken the relaxation's first steps. No distortion of lower symmetry was looked for, except any that an order of spins or orbitals brings, so the crystal may be unstable against one.", "Through its 8 O, Ag shares edges with 2 Ga and 2 Cr, and corners with 4 Cr. Through its 6 O, Ga shares edges with 2 Ag, and corners with 4 Cr. Through its 4 O, Cr shares an edge with 1 Ag, and corners with 2 Ag and 2 Ga.", "The formation energy is relative to fcc Ag, α-Ga, antiferromagnetic bcc Cr, O₂ molecules and H₂ molecules.", "No moments survive from a start with parallel spins.", "The band gap is indirect, from the zone-boundary point k = (0.5, 0, −0.5) to the zone-boundary point k = (0.5, 0, 0). The least direct gap lies at the zone-boundary point k = (0.5, 0, 0). Here k is in the reciprocal axes of the conventional cell."]}, "run_times": {"relaxation_and_ground_state": ["The learned potential PET-OMat, first guess at the structure, which DFT may not use (18 atoms): 9 s on 4 vCPUs (Intel Xeon).", "r²SCAN single point, 3 runs (18 atoms): from 5 s (60 k-points, spin-polarised) to 12 s (224 k-points) on 16 vCPUs, summing to 29 s.", "r²SCAN relaxation, 3 runs (18 atoms): from 4 s (60 k-points, 2 steps) to 13 s (60 k-points, 12 steps) on 16 vCPUs (AMD EPYC), summing to 23 s.", "r²SCAN single point with band energies, 2 runs (18 atoms, 60 k-points): 4 s (bands at 29 k-points) and 7 s (bands at 194 k-points) on 16 vCPUs (AMD EPYC).", "Together these used 17 vCPU-minutes."]}}